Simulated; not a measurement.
{"title": "CF₄ breaking its C–F bond, on bare TiC(100)", "sort": "an etchant's dissociation", "process": "chemical etching, by neutral molecules or atoms in a vacuum, with no ions, light or solvent", "equation": "the surface + CF₄(g) → CF₃ (near the surface, with no covalent bond to it) + F (on 1 Ti)", "notation": "A star marks an atom that is bound to the rest of the solid, a dot a dangling bond, and (g) one molecule or atom in the gas.", "surface": "bare TiC(100).", "molecules": ["CF₄, carbon tetrafluoride"], "series": [{"series": "A molecule breaks one of its bonds on a bare surface (the surface: bare TiC(100))", "what_changes": "the etchant", "here": "CF₄"}, {"series": "A molecule breaks one of its bonds on a bare surface (the etchant: CF₄)", "what_changes": "the surface and its site", "here": "bare TiC(100)"}], "method": {"slab": "The slab was cut from the bulk crystal, with 4 atomic layers. The lowest 2 are held at the bulk's places. For this record DFT relaxed all but the 52 held atoms of the slab's 104 (Ti₅₂C₅₂), in a periodic cell of 11.02 by 11.02 Å at 90° (1.21 nm²) that is 25 Å high.", "dft": "Plane-wave PAW DFT, with a cutoff of 570 eV (around which the plane waves fade out), a 3×3 mesh of k-points centred on Γ, Gaussian smearing of 0.2 eV and a dipole correction. Each gas is one molecule in a box, at the same cutoff. Structures were converged on r²SCAN+rVV10's own forces, to 0.03 eV/Å unless a doubt says otherwise, by our optimiser, in which a learned potential only chooses the next point. Each energy is then a single point with a search for lower electronic states, magnetic ones included. The values in rev-vdW-DF2 and RPBE are such single points on r²SCAN+rVV10's structures, and not those methods' own minima or saddles. RPBE has no dispersion term, so can put a state that dispersion binds, as it does a large adsorbed molecule, far too high.", "search": "Paths were searched with the potential PET-MAD (PET-MAD-S 1.6, learned from r²SCAN without spin), with D3(BJ) added. From 3 choices of reacting atoms it relaxed 108 poses with the bonds half made, tried to climb from 16 of them to saddles, and drove the bonds from 10 other starts, and found 25 paths, repeats included. The choices were of these sorts: with only F drawn to Ti; with F drawn to Ti and C to C; with F drawn to Ti and C to Ti. 5 of the lowest paths were then tried in DFT. The record gives one that runs downhill from the gas if there is one, and otherwise the lowest, preferring those without side reactions. Each saddle has a negative curvature in DFT, and was followed down on both sides. A lower path, or another reaction altogether, may exist. Any barrier between the gas and the path's start wasn't searched for in DFT. Beside those counts, a second search from 32 new starts, with another learned potential, offered DFT one further path. The lowest product was sought from poses of the whole gas, and then by 406 relaxations in another learned potential, with the fragments set down at random sites or as in like cases' products. DFT relaxed 3 of the forms that those searches gave. The times that are listed leave out those searches' runs on the potentials.", "zero_point_terms": "They are harmonic, from the vibrations of 11 atoms at and around the reacting bonds, with all the others held.", "warnings": "The optimiser's points go through the program's interface for dynamics, which can warn of a trajectory's energy whenever the search jumps to an unrelated structure. A real change of electronic state at a given structure shows against its single point, and is then listed as a doubt."}, "known_errors": ["This sort of step hasn't been checked against measurements. Where 17 saddles from the same search were set against experiments, mostly for small molecules on silicon and metals, r²SCAN+rVV10's energy from the gas was off by 0.38 eV on average (70% of their mean size), and too low in 16. In a related check of 14 measured bonds of H, O, Cl and I atoms to metals, r²SCAN+rVV10 overbound by a mean 12% (28% in the four with a halogen), where RPBE erred by 5%.", "In a random 44 steps with a whole barrier, a harder search from another seed moved that by a mean 0.04 eV (3%), and lowered no highest saddle by over 0.05 eV, but in two it found only a barrier 0.3 or 0.5 eV (5 or 48%) higher. Of eight with a partial or stray path, it lowered one by 1.05 eV (75% of those barriers' mean). Of 11 with no barrier, it gave a saddle in one. ", "Energies are electronic ones, extrapolated to no smearing, with no zero-point, thermal or entropy terms and no spin–orbit coupling. They hold for this slab and coverage, and the slab's size wasn't varied for this case."], "reacting_bonds": {"mechanism_searched": "One C–F bond parts. The halves were drawn towards open atoms of the surface, but are free to end anywhere, or to part further.", "site_and_mechanism": "with only F drawn to Ti", "bonds_to_break": ["F106–C105"], "pairs_that_the_search_drew_together": ["Ti79–F106"]}, "outcome": "One saddle was found on the path. The lowest product found with no other bond of the gas parted is CF₃ (on 1 C and 1 Ti) + F (on 1 Ti).", "values": [{"quantity": "barrier", "definition": "The energy of the saddle less that of the path's start.", "eV": {"r²SCAN+rVV10": 1.74, "rev-vdW-DF2": 1.59, "RPBE": 1.72}, "agreement": "The slab's 2 methods with dispersion span 0.15 eV, or 9% of r²SCAN+rVV10's value.", "zero_point_term_to_add_eV": {"r²SCAN+rVV10": -0.1}}, {"quantity": "saddle's energy from the gas", "definition": "The energy of the saddle less that of the reactants apart. It's negative where the saddle lies below the gas's level.", "eV": {"r²SCAN+rVV10": 1.46, "rev-vdW-DF2": 1.41, "RPBE": 1.91}, "agreement": "The slab's 2 methods with dispersion agree on the sign, and span 0.05 eV, or 3% of r²SCAN+rVV10's value. RPBE, without dispersion, has the same sign as r²SCAN+rVV10.", "zero_point_term_to_add_eV": {"r²SCAN+rVV10": -0.09}}, {"quantity": "reverse barrier", "definition": "The energy of the saddle less that of the path's end.", "eV": {"r²SCAN+rVV10": 0.46, "rev-vdW-DF2": 0.26, "RPBE": 0.22}, "agreement": "The slab's 2 methods with dispersion span 0.20 eV, or 43% of r²SCAN+rVV10's value.", "zero_point_term_to_add_eV": {"r²SCAN+rVV10": -0.01}}, {"quantity": "largest rise", "definition": "Each method's own largest rise from one state to a later one, between the reactants and the products, among the states that it calculated. In r²SCAN+rVV10 it's from the path's start to the saddle.", "eV": {"r²SCAN+rVV10": 1.74, "rev-vdW-DF2": 1.59, "RPBE": 1.91}, "agreement": "The slab's 2 methods with dispersion span 0.15 eV, or 9% of r²SCAN+rVV10's value.", "zero_point_term_to_add_eV": {"r²SCAN+rVV10": -0.1}}, {"quantity": "adsorption energy", "definition": "The energy of the path's start less that of the reactants apart. It's negative where the gas binds, before it reacts. Only places near the reacting sites were searched.", "eV": {"r²SCAN+rVV10": -0.28, "rev-vdW-DF2": -0.18, "RPBE": 0.19}, "agreement": "The slab's 2 methods with dispersion agree on the sign, and span 0.10 eV, or 36% of r²SCAN+rVV10's value. RPBE, without dispersion, has the opposite sign to r²SCAN+rVV10.", "zero_point_term_to_add_eV": {"r²SCAN+rVV10": 0.02}}, {"quantity": "reaction energy", "definition": "The energy of the path's end less that of the reactants apart. It's negative where the step releases energy. The product is the minimum in which this path ends, and may not be the lowest.", "eV": {"r²SCAN+rVV10": 1.01, "rev-vdW-DF2": 1.14, "RPBE": 1.69}, "agreement": "The slab's 2 methods with dispersion agree on the sign, and span 0.13 eV, or 13% of r²SCAN+rVV10's value. RPBE, without dispersion, has the same sign as r²SCAN+rVV10.", "zero_point_term_to_add_eV": {"r²SCAN+rVV10": -0.08}}, {"quantity": "reaction energy to the lowest product found", "definition": "The energy of the same bond's splitting, to the lowest product of a separate search over sites and conformers, which a learned potential proposed and DFT relaxed. No path to that product was calculated. This case's series take this value. In it C105 is bonded to F109, F107, C92, F108 and Ti84; F106 is bonded to Ti79.", "eV": {"r²SCAN+rVV10": -1.36, "rev-vdW-DF2": -1.16, "RPBE": -0.21}, "agreement": "The slab's 2 methods with dispersion agree on the sign, and span 0.20 eV, or 15% of r²SCAN+rVV10's value. RPBE, without dispersion, has the same sign as r²SCAN+rVV10."}], "rate_constants": {"about": "log₁₀ of rates in s⁻¹ over one saddle at one site, by harmonic transition-state theory. Each takes its method's energies, and r²SCAN+rVV10's quantum vibrations of the atoms that the zero-point terms cover, with those under 50 cm⁻¹ raised to that. The spread is that of the methods with dispersion. It isn't the whole error, since tunnelling, other paths, anharmonic motion and the other atoms' entropy are left out. None is given where a barrier is too low for the theory, or from a molecule that the method binds by under 3kT. They haven't been checked against measurements, and aren't rates of growth or etching.", "tables": [{"of": "From the gas over the saddle. It's for a free site and an ideal gas at 1 Torr, and holds while adsorbed molecules mostly desorb again. None is given where they would mostly fill the site.", "rates": [{"celsius": 25, "log10_per_second": {"r²SCAN+rVV10": -21.1, "rev-vdW-DF2": -20.1, "RPBE": -28.6}, "spread_in_decades": 1.0}, {"celsius": 250, "log10_per_second": {"r²SCAN+rVV10": -10.4, "rev-vdW-DF2": -9.8, "RPBE": -14.7}, "spread_in_decades": 0.6}, {"celsius": 600, "log10_per_second": {"r²SCAN+rVV10": -4.4, "rev-vdW-DF2": -4.1, "RPBE": -7.0}, "spread_in_decades": 0.3}]}, {"of": "From the path's start over the saddle. The molecule can desorb instead, so this doesn't rank gases by how readily they react.", "rates": [{"celsius": 25, "log10_per_second": {"r²SCAN+rVV10": -15.0, "rev-vdW-DF2": -12.5, "RPBE": null}, "spread_in_decades": 2.5}, {"celsius": 250, "log10_per_second": {"r²SCAN+rVV10": -2.8, "rev-vdW-DF2": -1.3, "RPBE": null}, "spread_in_decades": 1.5}, {"celsius": 600, "log10_per_second": {"r²SCAN+rVV10": 3.8, "rev-vdW-DF2": null, "RPBE": null}}]}, {"of": "Backwards from the path's end over the saddle.", "rates": [{"celsius": 25, "log10_per_second": {"r²SCAN+rVV10": 5.0, "rev-vdW-DF2": 8.3, "RPBE": 9.1}, "spread_in_decades": 3.3}, {"celsius": 250, "log10_per_second": {"r²SCAN+rVV10": 8.3, "rev-vdW-DF2": 10.2, "RPBE": 10.7}, "spread_in_decades": 1.9}, {"celsius": 600, "log10_per_second": {"r²SCAN+rVV10": 10.1, "rev-vdW-DF2": 11.2, "RPBE": 11.5}, "spread_in_decades": 1.1}]}]}, "states": {"about": "All of these are r²SCAN+rVV10's, unless a key names another method. An atom's number is its place in the cell, and a bonded neighbour is any atom within about 1.3 times the sum of the covalent radii, which at a saddle can be a mere contact. Energies count from the surface before the step, with any arriving gas far away. An imaginary wavenumber is from DFT's curvature along a direction that the optimiser's model gave, so its size is a lower limit. Atoms' moments are Hirshfeld's. Where a molecule has no bound empty level, its LUMO is a state of its box. A d band's centre is taken from 10 eV below the Fermi level to 5 eV above. The dipole is the whole cell's, and is positive where its positive end is on top.", "in_order": [{"state": "the surface before the step", "is": "a minimum", "bonded_neighbours_Å": {"Ti79": "C66 2.08, C92 2.16, C102 2.16, C104 2.16, C101 2.16"}, "bader_charges_e": {"Ti79": 1.78}, "work_function_eV": 4.5, "d_band_centres_from_the_fermi_level_eV": {"Ti79": 1.31}, "dipole_e_Å": -0.26}, {"state": "the arriving gas", "is": "a molecule of CF₄", "lengths_Å": {"F106–C105": 1.32}, "bonded_neighbours_Å": {"C105": "F107 1.32, F106 1.32, F109 1.32, F108 1.32", "F106": "C105 1.32"}, "bader_charges_e": {"C105": 2.66, "F106": -0.66}, "homo_lumo_gap_eV": {"r²SCAN+rVV10": 10.81}}, {"state": "the path's start", "is": "a minimum", "energy_eV": -0.28, "lengths_Å": {"F106–C105": 1.34, "Ti79–F106": 2.72}, "bonded_neighbours_Å": {"Ti79": "C66 2.09, C102 2.16, C101 2.16, C104 2.16, C92 2.17", "C105": "F109 1.32, F108 1.32, F107 1.32, F106 1.34", "F106": "C105 1.34"}, "bader_charges_e": {"Ti79": 1.79, "C105": 2.66, "F106": -0.69, "sum over the atoms from the gas": -0.05}, "work_function_eV": 4.34, "dipole_e_Å": -0.15}, {"state": "the saddle", "is": "a saddle", "energy_eV": 1.46, "lengths_Å": {"F106–C105": 1.99, "Ti79–F106": 1.95}, "imaginary_wavenumber_per_cm": 368, "bonded_neighbours_Å": {"Ti79": "F106 1.95, C102 2.18, C101 2.19, C104 2.19, C92 2.19, C66 2.28", "C105": "F108 1.30, F109 1.30, F107 1.33", "F106": "Ti79 1.95"}, "bader_charges_e": {"Ti79": 1.91, "C105": 2.19, "F106": -0.66, "sum over the atoms from the gas": -0.49}, "moments_muB": {"cell": 0.62, "Ti79": 0.03, "C105": 0.37, "F106": 0.06}, "work_function_eV": 4.61, "dipole_e_Å": -0.32}, {"state": "the path's end", "is": "a minimum", "energy_eV": 1.01, "lengths_Å": {"F106–C105": 2.75, "Ti79–F106": 1.82}, "bonded_neighbours_Å": {"Ti79": "F106 1.82, C102 2.19, C101 2.20, C104 2.20, C92 2.21, C66 2.41", "C105": "F108 1.31, F107 1.34, F109 1.35", "F106": "Ti79 1.82"}, "bader_charges_e": {"Ti79": 1.96, "C105": 1.96, "F106": -0.69, "sum over the atoms from the gas": -0.78}, "moments_muB": {"cell": 1.0, "Ti79": 0.01, "C105": 0.6, "F106": 0.01}, "work_function_eV": 4.98, "dipole_e_Å": -0.56}]}, "structures": {"about": "Positions in Å of the reacting groups and the atoms that hold them, with the vacuum along +z. The minima and saddles are r²SCAN+rVV10's. The slab is periodic in its plane, so two bonded atoms may be printed a cell apart.", "the path's start": "C66 9.32 8.47 10.32; Ti79 9.32 8.47 12.41; C92 11.44 8.90 12.50; C101 7.20 8.05 12.50; C102 8.90 10.59 12.50; C104 9.74 6.35 12.50; C105 9.96 7.39 15.88; F106 9.46 8.37 15.12; F107 11.17 7.06 15.45; F108 10.04 7.82 17.13; F109 9.16 6.34 15.83", "the saddle": "C66 9.32 8.47 10.31; Ti79 9.32 8.47 12.60; C92 11.46 8.91 12.49; C101 7.18 8.04 12.49; C102 8.89 10.61 12.50; C104 9.75 6.33 12.49; C105 10.44 7.24 15.68; F106 9.35 8.46 14.55; F107 11.59 6.94 15.08; F108 10.64 7.93 16.76; F109 9.72 6.17 15.88", "the path's end": "C66 9.32 8.47 10.30; Ti79 9.32 8.48 12.70; C92 11.47 8.91 12.49; C101 7.17 8.05 12.50; C102 8.89 10.62 12.50; C104 9.74 6.33 12.49; C105 10.31 5.99 15.22; F106 9.34 8.46 14.52; F107 11.51 6.53 14.96; F108 9.95 6.27 16.45; F109 10.38 4.65 15.06"}, "run_times": ["search for the step's paths with the learned potential PET-MAD and D3(BJ) (109 atoms): 1,221 s on 16 vCPUs (Intel Xeon).", "starts for a second search with the learned potential PET-MAD and D3(BJ) (109 atoms): 223 s on 8 vCPUs (Intel Xeon).", "searches for saddles and their ends with a learned potential, and not DFT (109 atoms): 155 s on one shared H100.", "single points on a second search's paths with the learned potential PET-MAD and D3(BJ) (109 atoms): 37 s on 4 vCPUs (AMD EPYC).", "r²SCAN+rVV10 relaxation, with the learned potential PET-MAD choosing the steps, 7 runs (104 to 109 atoms): 219 to 663 s each on 16 vCPUs (AMD EPYC, AMD EPYC 9755, Intel Xeon, Intel Xeon 6975P-C).", "r²SCAN+rVV10 single point, with a search for lower electronic states, 10 runs (104 to 109 atoms): 571 to 2,285 s each on 16 vCPUs (AMD EPYC, AMD EPYC 9755, Intel Xeon, Intel Xeon 6975P-C).", "r²SCAN+rVV10 relaxation of a molecule in the DFT code, with the learned potential PET-MAD choosing the steps (5 atoms): 15 s on 8 vCPUs (AMD EPYC).", "r²SCAN+rVV10 single point of a molecule in the DFT code, with a search for lower electronic states (5 atoms): 16 s on 8 vCPUs (AMD EPYC).", "r²SCAN+rVV10 search for saddles and their ends in the DFT code, with the learned potential PET-MAD choosing the steps (109 atoms): 5,143 s on 16 vCPUs (AMD EPYC).", "r²SCAN+rVV10 search for saddles and their ends in the DFT code, with the learned potential PET-MAD choosing the steps (109 atoms): 32,950 s on 32 vCPUs (Intel Xeon).", "r²SCAN+rVV10 single point, with a search for lower electronic states, 3 runs (109 atoms): 423 to 1,287 s each on 32 vCPUs (AMD EPYC, Intel Xeon).", "rev-vdW-DF2 single point, with a search for lower electronic states, 2 runs (104 to 109 atoms): 378 to 661 s each on 16 vCPUs (AMD EPYC, AMD EPYC 9755).", "RPBE single point, with a search for lower electronic states, 2 runs (104 to 109 atoms): 446 to 661 s each on 16 vCPUs (AMD EPYC 9755, Intel Xeon).", "rev-vdW-DF2 single point of a molecule in the DFT code, with a search for lower electronic states (5 atoms): 10 s on 8 vCPUs (AMD EPYC).", "RPBE single point of a molecule in the DFT code, with a search for lower electronic states (5 atoms): 5 s on 8 vCPUs (AMD EPYC).", "rev-vdW-DF2 single points on 3 structures in the DFT code, with a search for lower electronic states (109 atoms): 1,459 s on 32 vCPUs (Intel Xeon).", "RPBE single points on 3 structures in the DFT code, with a search for lower electronic states (109 atoms): 1,127 s on 32 vCPUs (Intel Xeon).", "r²SCAN+rVV10 force constants by finite differences in the DFT code, 2 runs (109 atoms): 3,474 to 8,257 s each on 32 vCPUs (AMD EPYC, Intel Xeon).", "r²SCAN+rVV10 force constants by finite differences in the DFT code (5 atoms): 65 s on 8 vCPUs (AMD EPYC).", "r²SCAN+rVV10 force constants by finite differences in the DFT code, 2 runs (104 to 109 atoms): 2,396 to 3,804 s each on 16 vCPUs (Intel Xeon)."]}